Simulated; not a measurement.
{"formula": "Y2CrTiO6", "space_group": "P2_1/c", "property": "refractive index and optical absorption", "method": {"name": "r²SCAN+U by independent particles, moved to HSE06's gap, without excitons, local fields, phonons or spin–orbit coupling", "program": "dft", "known_error": "We have no test on magnets, and in our tests on 54 other crystals with direct gaps over 1.2 eV, it missed the refractive index measured below the gap by 3% on average."}, "notes": ["In a magnet one shift for all transitions is crude, and those within an ion's own shell, which colour many such crystals, are missing.", "HSE06 can hold up moments and open a false gap in a compound that is really a metal, as many with one d electron or a mixed valence are.", "The onsets share the error of HSE06's gap. In our tests on 44 magnetic insulators of 3d metals, HSE06 missed the measured gap, mostly an edge of absorption, by 0.7 eV on average, and was usually too wide.", "Coordinates of k are in the reciprocal axes of the conventional cell.", "The remaining notes are on the crystal's structure and ground state.", "In our tests on oxides, the gap in r²SCAN with a U missed measured ones by 0.5 eV on average, and was about as often too wide as too narrow.", "r²SCAN+U can choose the wrong magnetic order, or give one to a crystal that really has none."], "caution": "The crystal's structure or ground state is in some doubt; see the notes after the results.", "structure": {"cell": {"a": 5.281, "b": 5.66, "c": 9.269, "beta": 125.48}, "sites": [["Y", "4e", 0.2284, 0.0712, 0.7504], ["Cr", "2a", 0, 0, 0], ["Ti", "2d", 0.5, 0, 0.5], ["O", "4e", 0.1292, 0.1996, 0.4439], ["O", "4e", 0.248, 0.6893, 0.4433], ["O", "4e", 0.365, 0.0411, 0.2502]], "relaxed_in": "r²SCAN+U (U = 1 eV on Cr and 1.4 eV on Ti)", "starting_structure": "a calculated one from the Open Quantum Materials Database"}, "values": {"refractive_index_at_long_wavelengths": 2.15, "electronic_permittivity": 4.63, "refractive_index_at_589_nm": 2.24, "refractive_index_at_589_nm_by_polarisation": {"at 24° from c": 2.22, "along b": 2.24, "at 60° from a": 2.25}, "birefringence_at_long_wavelengths": 0.02, "birefringence_at_589_nm": 0.028, "abbe_number": null, "onset_of_direct_absorption_at_1_per_μm_eV": 2.47, "onset_above_band_gap_eV": 0.31, "onset_of_direct_absorption_at_10_per_μm_eV": 4.69, "direct_absorption_at_589_nm_per_μm": 0, "efficiency_of_an_ideal_solar_cell_0.5_μm_thick_by_direct_absorption_percent": 10.9}, "ground_state": {"method": "r²SCAN+U", "program": "dft", "energy_above_hull_meV_per_atom": 24, "magnetic_order": "antiferromagnetic"}, "notes_on_the_results": {"notes": ["Every transition is moved up by 0.94 eV, which makes the least direct gap 2.40 eV, as in HSE06. The band gap in HSE06 is 2.15 eV, and without phonons nothing is absorbed between the two.", "The transition across r²SCAN+U's least direct gap, at the zone-boundary point k = (0.5, 0.5, −0.5), is forbidden or nearly so: its Kane energy 2|p|²/m is under 0.01 eV. No transition at that point up to 3.0 eV higher has a mean Kane energy of 1 eV.", "Some polarisation reaches 1 per μm at 2.43 eV, and at 2.72 eV all of them do, a spread of 0.28 eV. The first polarisation lies nearly perpendicular to the ab plane and the last along a, 86° apart.", "Up to 9 eV, the mean ε₂, smoothed by 0.1 eV, has peaks of 0.51 at 2.7 eV and 0.75 at 3.7 eV.", "The mean index rises by 0.1152 from 656 to 486 nm, for an Abbe number of 10.7, which doesn't count, since the crystal absorbs at or near those wavelengths.", "Sunlight (AM1.5G) offers 11.4 mA/cm² above the band gap of 2.15 eV, of which a film 500 nm thick on a mirror, with no reflection at its front, absorbs 6.5 by direct transitions. With only the radiative loss of a perfect absorber with that gap, a film's efficiency would be 10.9%.", "The remaining notes are on the crystal's structure and ground state.", "The lowest calculated mixture of competing phases rests on the fitted energy of Cr, with which that metal's compounds are usually off by 0.1 eV for each of its atoms, and seldom by over 0.3. Alloys and other metal-rich compounds of Cr are left out in r²SCAN+U, and one of them might lower the mixture."]}, "run_times": {"this_property": ["HSE06 single point with band energies (20 atoms, 36 k-points, bands at 7 k-points, spin-polarised): 68 s on 16 vCPUs (AMD EPYC).", "r²SCAN+U single point with independent-particle optics (20 atoms, 180 k-points, 90-point k-mesh for the optics, 177 bands, k·p interpolation between the k-points, spin-polarised): 92 s on 16 vCPUs (AMD EPYC).", "r²SCAN+U single point with independent-particle optics (20 atoms, 180 k-points, 1 k-point for the optics, 65 empty bands, spin-polarised): 88 s on 16 vCPUs (AMD EPYC).", "Together these used 66 vCPU-minutes."]}}